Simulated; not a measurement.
{"formula": "Y2Ni3Ru", "space_group": "R-3m", "property": "optical response and colour of a metal", "method": {"name": "r²SCAN", "program": "dft", "known_error": "In our tests on 21 metals, its reflectance near 633 nm missed the measured one by 4 percentage points in the median, but by 19 to 28 in copper, TiN and AuAl₂, and in an earlier test by 38 in VN."}, "notes": ["The spectrum is that of independent particles, without local fields or spin–orbit coupling. The free electrons' damping isn't calculated, but taken as 0.1 eV. The transitions between bands are smeared by 0.1 eV, and their lifetimes, which would smooth peaks and dips, are left out.", "A reflectance is a flat surface's at normal incidence, and the colour is that of its mirror reflection in daylight. They and ε are means over polarisations. The film is free-standing and has that mean ε, and the sunlight is AM1.5G. The sphere is far smaller than the wavelength, and a value for a range is a mean over photon energy.", "The lowest plasmon is taken as the first energy at which ε₁ rises through zero with an ε₂ under 2, or under 5 if that zero is sharp. The strongest peak of energy loss can lie far higher. Over 8 eV ε₁ often grazes zero, so the plasmon can be many eV wide, and another zero could have counted. Its energy hasn't been tested against measurement."], "structure": {"cell": {"a": 5.042, "c": 12.816}, "sites": [["Y", "6c", 0, 0, 0.3758], ["Ni", "9d", 0.5, 0, 0.5], ["Ru", "3a", 0, 0, 0]], "relaxed_in": "r²SCAN", "starting_structure": "a calculated one from the Alexandria database"}, "values": {"unscreened_plasma_energy_of_free_electrons_eV": 3.39, "least_unscreened_plasma_energy_over_polarisations_eV": 3.3, "polarisation_of_plasmon_and_onset": "none, as they are those of the mean ε", "lowest_plasmon_eV": 11.38, "interband_onset_eV": null, "reflectance_percent": {"450 nm": 55, "550 nm": 58, "633 nm": 60, "650 nm": 60}, "permittivity_at_633_nm": {"ε1": -4.7, "ε2": 23}, "interband_ε2": {"0.5 eV": 84, "0.75 eV": 61, "1 eV": 57, "1.25 eV": 43, "1.5 eV": 30, "2 eV": 23, "3 eV": 15, "5 eV": 7.1}, "plasmonic_quality_−ε1/ε2_at_633_nm": 0.2, "colour_CIELAB": {"L*": 81, "a*": 1, "b*": 2, "C*": 2}, "sunlight_absorbed_by_an_opaque_piece_percent": 37, "daylight_through_a_10_nm_film_percent": 21, "width_of_hyperbolic_range_eV": 0.0, "absorption_of_a_small_sphere_in_water_um2_per_um3": {"400 to 700 nm": 14, "700 to 1350 nm": 4.0}, "mean_interband_ε2_from_800_to_2500_nm": 53}, "ground_state": {"method": "r²SCAN", "program": "dft", "energy_above_hull_meV_per_atom": 22, "magnetic_order": "none"}, "notes_on_the_results": {"notes": ["The free electrons' plasma energy is 3.39 eV (3.3 across c and 3.6 along c). The mean ε₁ first rises through zero at 0.85 eV, but with an ε₂ of 55 that is too damped to count as a plasmon. The lowest zero that is sharp, or has little loss, is the plasmon at 11.38 eV.", "The mean ε₂ of the transitions between bands is already over 1 at 0.3 eV, the lowest energy that is looked at, so no onset is given. A clear window, in which it stays under 1 just above the plasmon, is looked for only where the plasmon lies under 5 eV.", "The absorption of a small sphere of it in water has no strong, clear peak between 0.5 and 5 eV, but rises to 73 μm² per μm³ by 5 eV. The sphere's plasmon needs ε₁ near −3.5 and a small ε₂.", "From 0.73 eV to 1.12 eV, ε₁ is negative for one polarisation and positive for another, and that is the widest of several such stretches. But to count as hyperbolic it has to be larger in size than ε₂ in both, and no such range is 0.05 eV wide. Within that stretch it comes nearest at 0.92 eV, where ε is 15 + 51i across c and −20 + 64i along c."]}, "run_times": {"this_property": ["r²SCAN single point with independent-particle optics (6 atoms, 9×9×9 k-mesh, 107 bands, k·p interpolation between the k-points): 65 s on 4 vCPUs (AMD EPYC)."]}}